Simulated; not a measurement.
{"step": "cyclo[C(CH2CH3)(SiH3)CHCHCHCH]* → cyclo[C(CH2CH3)(SiH2)CHCHCHCH]* + H*", "face": "NiSi(010)", "about": "Part of a network of reactions for the thermal atomic layer deposition of NiSi on itself. The slab was cut from the crystal at rev-vdW-DF2's lattice (a = 5.156, b = 3.364, c = 5.600 Å), and is 6.7 Å thick, with its lowest 40% of atoms held and Ni and Si outermost. In rev-vdW-DF2 its surface energy is 16% above that of the lowest face that was tried, (111), at chemical potentials midway between those of the film's equilibria with its two neighbouring solids. In rev-vdW-DF2's tests of this slab with Cl, CO and an adatom, a finer k-mesh than the energies' moved an energy of adsorption by up to 0.01 eV (0.9%), a wider cell (where the site was the same) by 0.05 eV (3.9%), and more held layers by 0.03 eV (2.3%), where the percentages are of those energies' mean size. Large adsorbates in the wide cell also shift the top atoms sideways, by up to 0.5 Å, which those tests don't cover. ", "method": "Plane-wave PAW DFT in our DFT code. rev-vdW-DF2 made the structures and vibrations, from starts that learned potentials proposed, and r²SCAN+rVV10, optB88-vdW and RPBE are single points on those structures. optB88-vdW is close kin to rev-vdW-DF2, so their agreement shows little, and RPBE has no dispersion, so it binds large fragments too weakly. A star marks what is adsorbed. Each fragment is alone in its cell on a clean face, where a film that grows is crowded and rough. Energies are electronic, with no zero-point energy unless they say so. The slab is Ni40Si40, with its lowest 32 atoms held, in a cell of 1.16 nm² by 25 Å, with a dipole correction. Its k-mesh is 2×2 shifted for structures and 3×3 shifted for energies, which are extrapolated from a Gaussian smearing of 0.2 eV. Each energy had a search for lower electronic states. rev-vdW-DF2's also tested for a magnet, and the other methods have spin only where it found one. Wavenumbers are with the slab held still, so by the reduced mass the stretch of a bond to one of its atoms is too low, by up to about half where that atom is much the lighter. Reactants and products are each at their lowest found, and apart, from runs that aren't among those timed here. For a metal complex that any cycle doses, a whole silane, H2, O2, O3 and N2O, that is only among the forms in which it lands from the gas. Free molecules and solids were relaxed in rev-vdW-DF2 too, in cells and meshes of their own, and each method has one cutoff for them and the slab. Atoms count as bonded within 1.22 times the sum of their covalent radii plus 0.1 Å, and hollows of different stacking aren't told apart.", "search": "The learned potential PET-MAD began 18 scans and 40 guesses with the bonds half made, and refined the lowest, which it also tried at 24 other places. Another learned potential climbed from 32 copies of the lowest tops. DFT tried 2 of the lowest paths, and a lower one may exist. Moves between sites and conformers are taken to be faster than the step. One calculator jumped between all these structures, which is the likely cause of any warning on its trajectory's energy.", "known_errors": ["Against 15 barriers of small molecules on Ru, Rh, Ir and NiAl, derived from measurements (three are those of functionals that match molecular beams, one of them RPBE), the mean absolute error was 0.41 eV (46% of the mean size) in rev-vdW-DF2, 0.50 (55%) in r²SCAN+rVV10, 0.35 (39%) in optB88-vdW and 0.16 (18%) in RPBE. On average rev-vdW-DF2 put the 7 from the gas 0.56 eV (77%) too low, the 5 splittings on the surface 0.29 eV (31%) too low and the 3 recombinations 0.28 eV (22%) too high. In rev-vdW-DF2, 29 differences between them of over 0.2 eV (0.87 on average) were 58% off, and 86% had the right sign. So rev-vdW-DF2 missed our pass mark (0.2 eV and 25%, with differences under 50% off and 85% right in sign). RPBE met it. Trends between faces are barely tested. No measured case had a halogen, a precursor or a large ligand, or was on Mo or a silicide.", "A random 162 steps were searched again on PET-MAD alone, about three times as hard and from another seed. In rev-vdW-DF2 its top was over 0.1 eV lower (about 14% of a typical barrier) in 24, and that much higher in 11. Only 10 of the lower ones were converged saddles that lead to the products, and those were at most 0.5 eV lower.", "As a test of the program alone, VASP made r²SCAN+rVV10 single points on the same structures for 1099 steps of smaller fragments without spin. Its barriers differed from our DFT code's by a mean 0.004 eV (0.6% of their mean size), and by at most 0.03."], "outcome": "The top is a saddle that was converged on DFT's forces, with a negative curvature along its mode. DFT relaxations from its two sides gave the structures before and after it. Those could stop at 0.05 eV/Å, so either may be a shelf and no true minimum.", "top_above_the_reactants_eV": {"rev-vdW-DF2": 0.07, "r²SCAN+rVV10": 0.1, "optB88-vdW": 0.07, "RPBE": 0.08, "range": "0.03 eV, of values near zero (0.03 eV without RPBE)"}, "top_above_the_free_molecule_eV": {"rev-vdW-DF2": -2.65, "r²SCAN+rVV10": -3.13, "optB88-vdW": -2.43, "RPBE": -0.83, "range": "2.30 eV, 102% of their mean size (0.70 eV without RPBE)", "signs": "agree"}, "reaction_energy_eV": {"rev-vdW-DF2": -0.48, "r²SCAN+rVV10": -0.55, "optB88-vdW": -0.51, "RPBE": -0.46, "range": "0.09 eV, 18% of their mean size (0.07 eV without RPBE)", "signs": "agree"}, "rates": {"about": "By transition-state theory, at kT/h over the highest in free energy of the top and the two sides, with no tunnelling, diffusion or count of equivalent paths. Where two fragments meet, a constant is per site, and is to be multiplied by both coverages. The adsorbate's atoms vibrate harmonically on a rigid slab, with imaginary modes and those under 50 cm⁻¹ raised to that, which understates the entropy of what is loosely bound.", "°C": [200, 300, 400], "forward": {"rev-vdW-DF2_zero_point_change_to_the_top_eV": -0.05, "rev-vdW-DF2_prefactor_over_the_top_at_300_°C_per_s": "9.3e+12", "log10_rate_constant_per_s": {"rev-vdW-DF2": [12.7, 12.8, 12.9], "r²SCAN+rVV10": [12.4, 12.5, 12.6], "optB88-vdW": [12.6, 12.8, 12.8], "RPBE": [12.5, 12.6, 12.7], "range": [0.3, 0.3, 0.3], "range_without_RPBE": [0.3, 0.3, 0.3]}}, "backward": {"rev-vdW-DF2_zero_point_change_to_the_top_eV": -0.05, "rev-vdW-DF2_prefactor_over_the_top_at_300_°C_per_s": "7.8e+12", "log10_rate_constant_per_s": {"rev-vdW-DF2": [7.6, 8.5, 9.2], "r²SCAN+rVV10": [6.5, 7.6, 8.4], "optB88-vdW": [7.2, 8.2, 9.0], "RPBE": [7.5, 8.5, 9.2], "range": [1.1, 0.9, 0.8], "range_without_RPBE": [1.1, 0.9, 0.8]}}, "from_the_gas": {"about": "Of an ideal gas that is trapped at every collision, and then either leaves or takes this step, on 15 sites a nm².", "collisions_per_site_and_s_at_10_Pa": [7200.0, 6600.0, 6100.0], "log10_chance_per_collision": {"rev-vdW-DF2": [0.0, 0.0, 0.0], "r²SCAN+rVV10": [0.0, 0.0, 0.0], "optB88-vdW": [0.0, 0.0, 0.0], "RPBE": [0.0, -0.2, -0.9], "range": [0.0, 0.2, 0.9], "range_without_RPBE": [0.0, 0.0, 0.0]}}}, "in_rev-vdW-DF2": {"apart": {"cyclo[C(CH2CH3)(SiH3)CHCHCHCH]*": "Si to 2 Ni; H to 1 Ni (×2); C to 1 Si (×2); C to 1 Ni (×2)", "cyclo[C(CH2CH3)(SiH2)CHCHCHCH]*": "Si to 2 Ni; H to 1 Ni; C to 1 Si (×2); C to 1 Ni (×2)", "H*": "H to 1 Si"}, "along_the_path": {"before": {"eV_against_the_top_on_the_structures_mesh": -0.07, "parting_Si9–H11_Å": 1.73, "bonded": "Si to 2 Ni; H to 1 Ni (×2); C to 1 Si (×2); C to 1 Ni (×2)"}, "top": {"eV_against_the_top_on_the_structures_mesh": 0.0, "parting_Si9–H11_Å": 2.17, "bonded": "Si to 2 Ni; H to 1 Ni (×2); C to 1 Si (×2); C to 1 Ni (×2)"}, "after": {"eV_against_the_top_on_the_structures_mesh": -0.17, "parting_Si9–H11_Å": 2.83, "bonded": "Si to 2 Ni; H to 2 Ni; H to 1 Ni; C to 1 Si (×2); C to 1 Ni (×2)"}}, "at_the_top": {"bonds_to_the_slab_Å": {"Si9–Ni(s)": [2.26, 2.34], "H11–Ni(s)": [1.54], "H12–Ni(s)": [1.63], "C13–Si(s)": [1.95], "C15–Ni(s)": [2.23], "C17–Ni(s)": [2.14], "C19–Si(s)": [1.93]}, "own_bonds_Å": {"C1–C5": 1.53, "C5–C8": 1.55, "C8–Si9": 1.92, "Si9–H10": 1.49, "Si9–H12": 1.65, "C8–C13": 1.56, "C13–C15": 1.51, "C15–C17": 1.39, "C8–C19": 1.55, "C17–C19": 1.53}, "bader_charge_e": -1.22, "bader_charges_e": {"C1": 0.03, "C5": 0.04, "C8": -0.6, "Si9": 2.02, "C13": -0.59, "C15": -0.11, "C17": -0.14, "C19": -0.6}, "work_function_eV": {"clean": 5.01, "with_it": 4.23}, "d_band_centre_of_the_bonded_atoms_when_clean_eV": -1.77, "largest_move_of_a_slab_atom_Å": 0.21, "wavenumbers_cm-1": "443i 86 99 146 170 183 201 237 274 318 333 341 403 420 430 462 484 622 661 711 719 723 744 769 779 843 885 896 910 928 965 1015 1028 1042 1058 1097 1111 1166 1206 1256 1264 1293 1301 1366 1404 1429 1447 1453 1467 1686 2132 2908 2936 2939 2944 3001 3007 3013 3080 3103", "structure_Å": "C1 0.00 0.00 4.73; H2 -0.91 -0.54 4.43; H3 -0.06 0.17 5.82; H4 0.86 -0.67 4.56; C5 0.15 1.33 3.99; H6 1.10 1.81 4.30; H7 -0.65 2.02 4.31; C8 0.12 1.24 2.44; Si9 -1.65 0.73 1.91; H10 -2.53 0.68 3.11; H11 -2.47 2.67 1.40; H12 -1.51 -0.89 1.68; C13 0.54 2.62 1.85; H14 0.12 3.46 2.43; C15 2.06 2.59 1.93; H16 2.64 3.46 2.22; C17 2.50 1.27 2.06; H18 3.45 0.96 2.49; C19 1.29 0.34 1.94; H20 1.39 -0.62 2.46; Ni(s) -2.41 1.85 0.10; Ni(s) -1.85 -0.73 0.09; Si(s) -0.20 2.80 0.05; Ni(s) 3.16 1.89 0.12; Si(s) 1.64 0.12 0.05"}}, "run_times": ["a search for a fragment's poses with the learned potential PET-MAD (100 atoms): 1,529 s on 16 vCPUs (Intel Xeon).", "a search for a step's saddles with the learned potential PET-MAD (100 atoms): 1,022 s on 16 vCPUs (Intel Xeon).", "rev-vdW-DF2 search for a saddle and its ends in our DFT code, with the learned potential PET-MAD choosing the steps (100 atoms): 718 s on 16 vCPUs (Intel Xeon).", "rev-vdW-DF2 relaxation of a slab in our DFT code (80 atoms): 40 s on 16 vCPUs (Intel Xeon).", "rev-vdW-DF2 single point on a slab in our DFT code, with a search for lower electronic states, 3 runs (80 to 100 atoms): 38 to 545 s each on 16 vCPUs (Intel Xeon).", "r²SCAN+rVV10 single point on a slab in our DFT code, with a search for lower electronic states, 2 runs (80 to 100 atoms): 477 to 610 s each on 16 vCPUs (Intel Xeon).", "optB88-vdW single point on a slab in our DFT code, with a search for lower electronic states, 2 runs (80 to 100 atoms): 35 to 69 s each on 16 vCPUs (AMD EPYC).", "RPBE single point on a slab in our DFT code, with a search for lower electronic states, 2 runs (80 to 100 atoms): 28 to 79 s each on 16 vCPUs (AMD EPYC, Intel Xeon).", "searches for saddles and their ends with a learned potential, and not DFT (100 atoms): 21 s on one shared H100.", "rev-vdW-DF2 force constants of an adsorbate by finite differences in our DFT code, 4 runs (100 atoms): 532 to 1,181 s each on 16 vCPUs (AMD EPYC, Intel Xeon)."]}